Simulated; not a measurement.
{"formula": "Sb2Te2S", "space_group": "Pnma", "property": "spin–orbit splittings at the band edges", "method": {"name": "r²SCAN with spin–orbit coupling", "program": "dft", "known_error": "In our tests on 11 semiconductors with no atom heavier than tellurium, r²SCAN's split-off energies were typically 5% under the measured ones (in Carrier and Wei, arXiv:cond-mat/0403409), while its gaps are usually too narrow, and its spin splittings have had only one test against measurement (Sakano et al., arXiv:1205.3005)."}, "notes": ["The bands, and so the gap, were made self-consistent with spin–orbit coupling, with no atom moved.", "The crystal has an inversion, which with time reversal keeps every level twofold, so no band's spins are split.", "Coordinates of k are in the reciprocal axes of the conventional cell.", "The remaining notes are on the crystal's structure and ground state.", "Without spin–orbit coupling, a narrow gap in r²SCAN+rVV10 of a compound of Sb, Te, Hg or Tl can be too wide as well as too narrow."], "caution": "The crystal's structure or ground state is in some doubt; see the notes after the results.", "structure": {"cell": {"a": 9.621, "b": 6.054, "c": 10.923}, "sites": [["Sb", "4c", 0.0629, 0.25, 0.2275], ["Sb", "4c", 0.174, 0.25, 0.5832], ["Te", "4c", 0.3692, 0.25, 0.0688], ["Te", "4c", 0.4574, 0.25, 0.6632], ["S", "4c", 0.2623, 0.25, 0.3717]], "relaxed_in": "r²SCAN+rVV10", "starting_structure": "a calculated one from the Alexandria database"}, "values": {"r²SCAN_gap_without_the_coupling_eV": 0.29, "r²SCAN_gap_with_the_coupling_eV": 0.27, "valence_top_at": "near k = (0, 0.47, 0)", "conduction_bottom_at": "zone-boundary point k = (0, 0.5, 0.5)", "valence_spin_splitting_meV": 0, "valence_spin_splitting_coefficient_α_eV_Å": 0, "conduction_spin_splitting_meV": 0, "conduction_spin_splitting_coefficient_α_eV_Å": 0}, "ground_state": {"method": "r²SCAN+rVV10", "program": "dft", "energy_above_hull_meV_per_atom": 69, "magnetic_order": "none"}, "notes_on_the_results": {"notes": ["Without the coupling, neither edge is a threefold level that lies clear of the other bands, so no split-off energy is given.", "The remaining notes are on the crystal's structure and ground state.", "Another structure of this formula, one built by analogy with a form of Sb₂Te₂Se, in space group R-3m, whose strongest bonds, judged by their lengths, form layers, lies 67 meV per atom below the crystal.", "The ground state's band edges weren't searched for again with spin–orbit coupling, so its gap with that may be too wide."]}, "run_times": {"this_property": ["r²SCAN single point, 2 runs (20 atoms): 18 s (16 k-points) and 27 s (60 k-points) on 4 vCPUs (AMD EPYC).", "r²SCAN single point with band energies, 6 runs (20 atoms, 54 k-points): from 12 s (bands at 30 k-points) to 26 s (bands at 70 k-points) on 16 vCPUs (AMD EPYC), summing to 96 s.", "r²SCAN+SOC single point with band energies (20 atoms, 24 k-points, with a search for the band edges over many further k-points): 36 s on 16 vCPUs (AMD EPYC).", "Together these used 38 vCPU-minutes."]}}